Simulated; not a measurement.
{"formula": "Gd4O4(BO3)Cl", "space_group": "P2_1/c", "property": "refractive index and optical absorption", "method": {"name": "r²SCAN by independent particles, moved to HSE06's gap, without excitons, local fields, phonons or spin–orbit coupling", "program": "dft", "known_error": "We have no test on magnets, and in our tests on 54 other crystals with direct gaps over 1.2 eV, it missed the refractive index measured below the gap by 3% on average."}, "notes": ["In a magnet one shift for all transitions is crude, and those within an ion's own shell, which colour many such crystals, are missing. r²SCAN misplaces the f levels of Gd, so the transitions from or to them are unreliable.", "The onsets share the error of HSE06's gap. In our tests on 19 crystals other than halides to which it gave over 6 eV, HSE06 missed the measured gap, mostly an edge of absorption, by 0.65 eV on average, and was usually too narrow.", "Coordinates of k are in the reciprocal axes of the conventional cell.", "The remaining notes are on the crystal's structure and ground state.", "The gap in r²SCAN is typically 20 to 30% too narrow, by our tests.", "r²SCAN can choose the wrong magnetic order, or give one to a crystal that really has none."], "values": {"refractive_index_at_long_wavelengths": 1.89, "electronic_permittivity": 3.56, "refractive_index_at_589_nm": 1.91, "refractive_index_at_589_nm_by_polarisation": {"at 8° from a": 1.88, "nearly perpendicular to the ab plane": 1.93, "along b": 1.93}, "birefringence_at_long_wavelengths": 0.04, "birefringence_at_589_nm": 0.042, "abbe_number": 53, "onset_of_direct_absorption_at_1_per_μm_eV": 6.4, "onset_above_band_gap_eV": 0.26, "onset_of_direct_absorption_at_10_per_μm_eV": 6.7, "direct_absorption_at_589_nm_per_μm": 0, "efficiency_of_an_ideal_solar_cell_0.5_μm_thick_by_direct_absorption_percent": 0.0}, "structure": {"cell": {"a": 8.747, "b": 8.135, "c": 12.479, "beta": 121.14}, "sites": [["Gd", "4e", 0.0745, 0.1376, 0.4212], ["Gd", "4e", 0.0807, 0.6176, 0.4122], ["Gd", "4e", 0.3002, 0.1262, 0.7811], ["Gd", "4e", 0.3187, 0.6143, 0.7807], ["B", "4e", 0.3679, 0.1302, 0.0867], ["O", "4e", 0.0403, 0.1224, 0.5969], ["O", "4e", 0.0694, 0.6225, 0.5922], ["O", "4e", 0.1769, 0.1169, 0.2811], ["O", "4e", 0.1924, 0.6369, 0.2757], ["O", "4e", 0.2785, 0.1144, 0.9585], ["O", "4e", 0.3847, 0.2155, 0.6359], ["O", "4e", 0.4283, 0.5059, 0.6615], ["Cl", "4e", 0.3836, 0.6441, 0.0348]], "relaxed_in": "r²SCAN", "starting_structure": "a calculated one from the Materials Project"}, "ground_state": {"method": "r²SCAN", "program": "dft", "energy_above_hull_meV_per_atom": 0, "magnetic_order": "antiferromagnetic"}, "notes_on_the_results": {"notes": ["Every transition is moved up by 1.67 eV, which makes the least direct gap 6.20 eV, as in HSE06. The band gap in HSE06 is 6.14 eV, and without phonons nothing is absorbed between the two.", "The transition across r²SCAN's least direct gap, at the zone-boundary point k = (0, 0, 0.5), is weak: its Kane energy 2|p|²/m is 0.03 eV, as a mean over polarisations. The first transition at that point whose mean Kane energy is 1 eV or more lies 1.67 eV higher.", "Some polarisation reaches 1 per μm at 6.21 eV, and at 6.49 eV all of them do, a spread of 0.28 eV. The first polarisation lies along b and the last at 9° from a, 90° apart. In between, the strongest absorption falls back to 0.61 per μm, at 6.32 eV.", "Up to 13 eV, the mean ε₂, smoothed by 0.1 eV, has a peak of 5.7 at 11.1 eV."]}, "run_times": {"this_property": ["HSE06 single point with band energies (52 atoms, 8 k-points, bands at 4 k-points, spin-polarised): 1.7 min on 32 vCPUs (AMD EPYC).", "r²SCAN single point with independent-particle optics (52 atoms, 60 k-points, 30-point k-mesh for the optics, 600 bands, k·p interpolation between the k-points, spin-polarised): 7.2 min on 16 vCPUs (AMD EPYC).", "r²SCAN single point with independent-particle optics (52 atoms, 60 k-points, 1 k-point for the optics, 292 empty bands, spin-polarised): 16 min on 16 vCPUs (AMD EPYC).", "Together these used 7.0 vCPU-hours."]}}